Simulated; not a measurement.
{"formula": "K5US5", "space_group": "C2/m", "property": "magnetic ordering temperature, exchange couplings and magnons", "method": {"name": "r²SCAN+rVV10 fit to collinear orders' energies, with a classical Monte Carlo", "program": "The DFT code and UppASD 6.0.2", "known_error": "Our tests had too few crystals with such spins to give its error."}, "notes": ["The couplings are from the energies of collinear orders, with the relaxed crystal held. 10 runs were made, in cells of up to 22 atoms. The k-meshes have 18 to 25 points.", "The Curie–Weiss temperature is much rougher than an ordering temperature, and can have the wrong sign where couplings compete.", "With the same couplings, quantum spins S would have mean-field and Curie–Weiss temperatures (S + 1)/S times as large as these classical ones.", "The remaining notes are on the crystal's structure and ground state.", "A partly filled 5f shell has several states in r²SCAN, and a calculation can end in one that is up to 0.1 eV per atom above the lowest, with another gap and another ranking of the magnetic orders.", "The ground state's moments on uranium are the spins alone, without the orbital moments that spin–orbit coupling brings. The real moments on uranium, and their order, may be quite different, or they may vanish.", "r²SCAN puts the filled 5f levels of uranium too high and the empty ones too low, so the real gap may be much wider than r²SCAN's.", "With spin–orbit coupling a gap in r²SCAN+rVV10 is usually too narrow, so it needn't be nearer the real one than the gap without.", "r²SCAN+rVV10 can choose the wrong magnetic order, or give one to a crystal that really has none."], "caution": "Some of these results are doubtful; see the notes after them.", "structure": {"cell": {"a": 14.337, "b": 5.857, "c": 8.496, "beta": 109.28}, "sites": [["K", "2a", 0, 0, 0], ["K", "4i", 0.3031, 0, 0.1849], ["K", "4i", 0.3251, 0, 0.6546], ["U", "2c", 0, 0, 0.5], ["S", "2d", 0, 0.5, 0.5], ["S", "4i", 0.1324, 0, 0.3549], ["S", "4i", 0.14, 0, 0.7921]], "relaxed_in": "r²SCAN+rVV10", "starting_structure": "a calculated one from the Alexandria database"}, "values": {"neel_temperature_K": null}, "ground_state": {"method": "r²SCAN+rVV10", "program": "dft", "energy_above_hull_meV_per_atom": 42, "magnetic_order": "antiferromagnetic"}, "notes_on_the_results": {"notes": ["Because of the f moments of U, none of the figures below is given as a value.", "They are fitted to E = −Σ J e·e over pairs of unit vectors, so a positive J favours parallel spins. There are 3 couplings, out to 8.5 Å, which take in those of longer bonds. Of the couplings, 1 is too small to tell from none, and taken as none. The fit misses the energies by 0.14 meV per spin, where those energies span 5.0 meV per spin. So large a misfit could hide weak couplings that matter, so the results are rough. The spins are U 1.0 μB, by the orders' net moments. Spin–orbit coupling is left out, and the functional describes the f moments of U badly, so what follows may be far from the truth.", "The chief couplings in meV, each with the first atom's number of such neighbours and how their spins lie: U–U −2.24 (2 at 5.86 Å, opposed), −0.21 (2 at 8.50 Å, opposed).", "All of one atom's couplings add up to: U +4.89 meV. In such a sum each counts as positive where it favours this order. In the model, parallel spins lie 4.9 meV per spin above this order, with the structure held.", "In the model this order is stable against every small turn, so no spiral, canting or other order lies lower.", "In a classical Monte Carlo (UppASD) it orders at 4.8 K, against 19 K in mean field. In one direction its order has next to no stiffness, since its layers or chains are hardly coupled or since couplings cancel, and a lone layer or chain of such spins never quite orders. So the Monte Carlo's figure is only an estimate: the temperature at which the order spreads across the finite sample that was simulated, or across one of its layers. Whether and where the real crystal orders would depend on its anisotropy and on quantum fluctuations, which are left out. The Curie–Weiss temperature is −19 K for these classical spins.", "Magnons, by UppASD's linear spin-wave theory without anisotropy: their band is 9.8 meV wide, and long waves travel at 8.3 km/s in the fastest direction. The long waves' speed in the slowest direction couldn't be settled."]}, "run_times": {"this_property": ["r²SCAN+rVV10 single point, 10 runs (22 atoms, spin-polarised): from 13 s to 24 s (both of those: 18 k-points) on 16 vCPUs, summing to 2.8 min.", "UppASD, classical Heisenberg Monte Carlo temperature scan with the model's ground state and spin waves (2 spins and 4 couplings per cell, supercells of some thousands of spins): 27 s on 16 vCPUs (AMD EPYC).", "Together these used 52 vCPU-minutes."]}}